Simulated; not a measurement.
{"formula": "Ga2Ti7O6", "space_group": "C2/m", "property": "surface energy and work function", "of": {"face": "(2 0 -1)", "terminations": ["O, with Ti at 0.28 Å and O at 0.55 Å beneath it as cut", "O, with 2 Ti at 0.95 Å beneath it as cut"]}, "method": {"name": "r²SCAN on a slab", "program": "dft", "known_error": "In our r²SCAN tests, work functions were 0.2 eV too low on average and up to 0.7 (37 faces of 16 crystals), and five elements' mean surface energies within 21% of measurement; compounds' are untested."}, "notes": ["The surface stress is rough: in our test on one face of a metal, it went from 0.8 to 1.9 N/m with the mesh and the thickness.", "The cut breaks 21.1 Ti–Ti (3.07 to 3.27 Å), 14.0 Ti–O (1.94 to 2.11 Å) and 3.5 Ga–Ti (2.75 Å) bonds per nm², for the two new faces together.", "The slab's two sides differ, so its energy and stress are their means, and any pair of numbers is in the order of the terminations.", "The slab is bare and stoichiometric. A learned potential (PET-OMat) chose its cut and starting positions, from which r²SCAN relaxed it, with its middle held. A reconstruction may have been missed, and no other thickness was tried."], "values": {"mean_surface_energy_J_per_m2": 1.21, "work_function_eV": [4.07, 3.39], "mean_tensile_surface_stress_averaged_over_directions_N_per_m": 1.8, "outer_atoms_move_out_from_slab_middle_A": [{"O": -0.03}, {"O": 0.0}]}, "structure": {"cell": {"a": 17.242, "b": 2.964, "c": 7.214, "beta": 105.86}, "sites": [["Ga", "4i", 0.0619, 0, 0.6874], ["Ti", "2a", 0, 0, 0], ["Ti", "4i", 0.2101, 0, 0.6542], ["Ti", "4i", 0.3385, 0, 0.0394], ["Ti", "4i", 0.4259, 0, 0.6195], ["O", "4i", 0.2343, 0, 0.1475], ["O", "4i", 0.3108, 0, 0.5414], ["O", "4i", 0.4193, 0, 0.883]], "relaxed_in": "r²SCAN", "starting_structure": "a calculated one from the Open Quantum Materials Database", "slab": {"atoms": 30, "thickness_A": 12.4, "surface_cell": {"a": 2.96, "b": 9.72, "gamma": 81.2}}}, "ground_state": {"method": "r²SCAN", "program": "dft", "energy_above_hull_meV_per_atom": 0, "magnetic_order": "none"}, "run_times": {"this_property": ["The learned potential PET-OMat, first guess at the structure, which DFT may not use (15 atoms): 12 s on 4 vCPUs (AMD EPYC).", "The learned potential PET-OMat, screening and relaxations of candidate slabs, 5 runs: from 10 s (at most 112 atoms) to 2.7 min (at most 112 atoms, 14 faces) on 16 vCPUs, summing to 6.3 min.", "r²SCAN relaxation in a fixed cell, 3 runs (cell with vacuum): from 4.0 min (30 atoms, 52 k-points, 5 steps) to 46 min (120 atoms, 15 k-points, 10 steps) on 16 vCPUs, summing to 55 min.", "r²SCAN single point, 5 runs: from 23 s (30 atoms, 152 k-points, cell with vacuum) to 2.7 min (15 atoms, 1,408 k-points) on 16 vCPUs, summing to 6.7 min.", "r²SCAN single point (120 atoms, 32 k-points, cell with vacuum): 3.4 min on 32 vCPUs (AMD EPYC).", "Together these used 20 vCPU-hours.", "These runs were for 3 cuts of its faces together."]}}